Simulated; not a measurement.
{"formula": "BaAl2O(BO3)2", "space_group": "R32", "property": "Raman spectrum", "method": {"name": "harmonic modes at Γ, from force constants, Born charges and Raman tensors by perturbation theory in r²SCAN, with Placzek's formula for a powder's areas at 532 nm and 300 K, off resonance", "program": "The DFT code, with our own scripts for the modes, their symmetries and their areas", "known_error": "In our tests on 40 insulators, half of 110 measured Raman lines were met within 1.4%, and nine in ten within 7%; the line of largest area was the one that is measured strongest in 8 of 10 crystals (whose spectra we took from memory), and no efficiency was set against a measured one."}, "notes": ["Strongest means of largest area. Widths aren't calculated, and a narrow line may stand taller.", "Only a few kinds of bond are examined in naming a mode's motion, so it may also stretch others.", "Stability away from Γ wasn't calculated.", "The remaining notes are on the crystal's structure and ground state.", "The gap in r²SCAN is typically 20 to 30% too narrow, by our tests."], "values": {"lines_allowed_by_symmetry": 16, "strongest_line_cm-1": 111, "strongest_line_percent_of_area": 38, "strongest_line_efficiency_1e-9_per_cm_per_sr": 15, "total_efficiency_1e-9_per_cm_per_sr": 40, "lines": [{"frequency_cm-1": 41, "symmetry": "E", "area_percent_of_strongest": null, "kinetic_energy_and_motion": "O 81%"}, {"frequency_cm-1": 111, "symmetry": "E", "area_percent_of_strongest": 100, "kinetic_energy_and_motion": "O 76%"}, {"frequency_cm-1": 121, "symmetry": "E", "area_percent_of_strongest": 29, "kinetic_energy_and_motion": "Ba 44%, O 35%, Al 16%"}, {"frequency_cm-1": 165, "symmetry": "A1", "area_percent_of_strongest": 10, "kinetic_energy_and_motion": "O 94%; turns BO₃ groups"}, {"frequency_cm-1": 254, "symmetry": "E", "area_percent_of_strongest": 19, "kinetic_energy_and_motion": "O 82%, Al 16%; turns BO₃ groups"}, {"frequency_cm-1": 293, "symmetry": "E", "area_percent_of_strongest": 5, "kinetic_energy_and_motion": "O 92%"}, {"frequency_cm-1": 310, "symmetry": "A1", "area_percent_of_strongest": 52, "kinetic_energy_and_motion": "O 76%, B 17%; shifts BO₃ groups"}, {"frequency_cm-1": 484, "symmetry": "E", "area_percent_of_strongest": 3, "kinetic_energy_and_motion": "O 58%, Al 41%"}, {"frequency_cm-1": 488, "symmetry": "E", "area_percent_of_strongest": 1, "kinetic_energy_and_motion": "O 60%, Al 39%"}, {"frequency_cm-1": 652, "symmetry": "A1", "area_percent_of_strongest": 8, "kinetic_energy_and_motion": "Al 71%, B 26%"}, {"frequency_cm-1": 725, "symmetry": "E", "area_percent_of_strongest": 2, "kinetic_energy_and_motion": "O 62%, Al 24%; bends BO₃ groups"}, {"frequency_cm-1": 730, "symmetry": "E", "area_percent_of_strongest": 3, "kinetic_energy_and_motion": "O 62%, Al 24%; bends BO₃ groups"}, {"frequency_cm-1": 774, "symmetry": "A1", "area_percent_of_strongest": "<1", "kinetic_energy_and_motion": "B 52%, O 31%, Al 17%; bends BO₃ groups"}, {"frequency_cm-1": 1082, "symmetry": "A1", "area_percent_of_strongest": 14, "kinetic_energy_and_motion": "O 96%; stretches B–O symmetrically"}, {"frequency_cm-1": 1283, "symmetry": "E", "area_percent_of_strongest": 1, "kinetic_energy_and_motion": "B 71%, O 29%; stretches B–O antisymmetrically"}, {"frequency_cm-1": 1293, "symmetry": "E", "area_percent_of_strongest": 13, "kinetic_energy_and_motion": "B 71%, O 29%; stretches B–O antisymmetrically"}], "optical_modes_by_where_symmetry_allows_them": {"Raman": "5A1", "infrared": "6A2", "Raman and infrared": "11E"}, "mean_electronic_permittivity": 2.4}, "measured": ["Measured: electronic permittivity 2.46 (in the basal plane, square of the refractive index at the longest measured wavelength).", "Measured: electronic permittivity 2.3 (along c, square of the refractive index at the longest measured wavelength)."], "structure": {"cell": {"a": 5.022, "c": 24.519}, "sites": [["Ba", "3a", 0, 0, 0], ["Al", "6c", 0, 0, 0.4315], ["B", "6c", 0, 0, 0.2632], ["O", "3b", 0, 0, 0.5], ["O", "18f", 0.0269, 0.5748, 0.9328]], "relaxed_in": "r²SCAN", "starting_structure": "a calculated one from the Materials Project"}, "ground_state": {"method": "r²SCAN", "program": "dft", "energy_above_hull_meV_per_atom": 18, "magnetic_order": "none"}, "notes_on_the_results": {"notes": ["Its lines under 50 cm⁻¹ aren't counted among the strongest, in the shares or in the efficiencies. They lie close to the laser's own line, and their areas go nearly as the inverse square of an unsure frequency. As calculated, and in percent of the strongest line above 50 cm⁻¹, the area is 236 at 41 cm⁻¹.", "Polar modes are given at their transverse frequencies, with only the Raman area that is scattered within about 15 cm⁻¹ of those. Their longitudinal and oblique waves scatter at other frequencies, up to 1407 cm⁻¹, and are left out of the lines, the total and the shares."]}, "run_times": {"this_property": ["r²SCAN DFPT Γ-point phonons, permittivity and Born charges with their ground state (12 atoms, 64 k-points, further k-points of its own for the field's response): 19 s on 16 vCPUs (AMD EPYC).", "r²SCAN DFPT Raman tensors and χ⁽²⁾ with their ground state (12 atoms, 3×3×3 k-mesh, 5×5×5 k-mesh for the density and further k-points of its own for the field's response): 22 s on 16 vCPUs (AMD EPYC).", "Together these used 11 vCPU-minutes."]}}